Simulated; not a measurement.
{"formula": "(H3O)Cl·5H2O", "space_group": "Pbcm", "property": "electric field gradients and quadrupole couplings", "method": {"name": "r²SCAN+rVV10", "program": "dft", "known_error": "In our tests on 74 crystals, 83 quadrupole couplings of various elements lay typically 10% from the measured ones, and within 25% four times in five, though small ones can be far off."}, "notes": ["The gradients are for atoms at rest. Vzz is the tensor's principal value of largest size. A coupling is the size of eQVzz/h, for the isotope's tabulated quadrupole moment Q (Stone, IAEA, INDC(NDS)-0833, 2021). A site's number counts its element's sites in the structure's order.", "Our tests had no ²H. Where water or a CH₃, NH₃ or NH₄ group turns, a measured coupling is an average, and can be far smaller.", "The remaining notes are on the crystal's structure and ground state.", "In a crystal of molecules, the gap in r²SCAN+rVV10 was typically 35 to 45% narrower than by G₀W₀ in our tests."], "caution": "Some of these results are doubtful; see the notes after them.", "structure": {"cell": {"a": 6.017, "b": 6.244, "c": 18.013}, "sites": [["O", "4d", 0.0779, 0.0684, 0.25], ["O", "4d", 0.4087, 0.3185, 0.25], ["O", "8e", 0.136, 0.6314, 0.6143], ["O", "8e", 0.4148, 0.5321, 0.1319], ["H", "4d", 0.2741, 0.2153, 0.25], ["H", "8e", 0.0161, 0.6707, 0.5802], ["H", "8e", 0.0845, 0.5241, 0.7062], ["H", "8e", 0.2176, 0.5203, 0.5878], ["H", "8e", 0.312, 0.6547, 0.1281], ["H", "8e", 0.3803, 0.0577, 0.5891], ["H", "8e", 0.4044, 0.0881, 0.7025], ["Cl", "4c", 0.2421, 0.25, 0]], "relaxed_in": "r²SCAN+rVV10", "starting_structure": "a calculated one from the Materials Project"}, "values": {"sites": {"O1": {"Vzz_1e21_V_per_m2": -12.6, "asymmetry": 0.84, "isotope": "17O", "quadrupole_coupling_size_MHz": 7.78, "highest_NQR_line_MHz": 2.11}, "O2": {"Vzz_1e21_V_per_m2": -11.6, "asymmetry": 0.01, "isotope": "17O", "quadrupole_coupling_size_MHz": 7.2, "highest_NQR_line_MHz": 2.16}, "O3": {"Vzz_1e21_V_per_m2": -13.2, "asymmetry": 0.82, "isotope": "17O", "quadrupole_coupling_size_MHz": 8.19, "highest_NQR_line_MHz": 2.23}, "O4": {"Vzz_1e21_V_per_m2": -12.9, "asymmetry": 0.78, "isotope": "17O", "quadrupole_coupling_size_MHz": 8.0, "highest_NQR_line_MHz": 2.19}, "H1": {"Vzz_1e21_V_per_m2": 1.69, "asymmetry": 0.23, "isotope": "2H", "quadrupole_coupling_size_MHz": 0.117, "highest_NQR_line_MHz": 0.094}, "H2": {"Vzz_1e21_V_per_m2": 3.63, "asymmetry": 0.11, "isotope": "2H", "quadrupole_coupling_size_MHz": 0.251, "highest_NQR_line_MHz": 0.195}, "H3": {"Vzz_1e21_V_per_m2": 3.47, "asymmetry": 0.1, "isotope": "2H", "quadrupole_coupling_size_MHz": 0.239, "highest_NQR_line_MHz": 0.186}, "H4": {"Vzz_1e21_V_per_m2": 3.8, "asymmetry": 0.09, "isotope": "2H", "quadrupole_coupling_size_MHz": 0.262, "highest_NQR_line_MHz": 0.203}, "H5": {"Vzz_1e21_V_per_m2": 3.14, "asymmetry": 0.13, "isotope": "2H", "quadrupole_coupling_size_MHz": 0.217, "highest_NQR_line_MHz": 0.17}, "H6": {"Vzz_1e21_V_per_m2": 3.68, "asymmetry": 0.11, "isotope": "2H", "quadrupole_coupling_size_MHz": 0.255, "highest_NQR_line_MHz": 0.198}, "H7": {"Vzz_1e21_V_per_m2": 1.7, "asymmetry": 0.19, "isotope": "2H", "quadrupole_coupling_size_MHz": 0.118, "highest_NQR_line_MHz": 0.094}, "Cl": {"Vzz_1e21_V_per_m2": 2.69, "asymmetry": 0.05, "Vzz_axis": "at 28° to the line to its nearest atom, an H", "isotope": "35Cl", "quadrupole_coupling_size_MHz": 5.31, "highest_NQR_line_MHz": 2.66}}}, "ground_state": {"method": "r²SCAN+rVV10", "program": "dft", "energy_above_hull_meV_per_atom": 2, "magnetic_order": "none"}, "notes_on_the_results": {"notes": ["Among the atoms of Cl, Vzz lies along 2 different directions.", "By Löwdin's projections, Cl's p orbital along the axis of Vzz holds 1.83 electrons, and the two across it 1.90 each on average. These counts move charge from anions to cations, so they compare only between sites with like neighbours, and to about 0.03 electron. In our tests an imbalance of under 0.2 electron followed the gradient poorly.", "Where the asymmetry is near 1, Vzz's sign and axis say little."]}, "run_times": {"this_property": ["r²SCAN+rVV10 single point with electric field gradients (80 atoms, 60 k-points): 18 s on 16 vCPUs (Intel Xeon).", "r²SCAN+rVV10 single point (80 atoms, 60 k-points): 36 s on 16 vCPUs (Intel Xeon).", "Together these used 14 vCPU-minutes."]}}